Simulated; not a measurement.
{"formula": "NdPO4", "space_group": "P2_1/c", "property": "the elastic constants, and the bulk, shear and Young's moduli", "method": {"name": "small strains, starting from the crystal as relaxed in AM05", "program": "VASP 6.6.1", "run_in": "AM05", "as_run": ["VASP strained the relaxed crystal, in AM05."], "in_general": "The cell is strained slightly along each independent direction, its atoms are relaxed, and the elastic constants are read from the stresses, in the ground state's own method and magnetic order. The moduli are Hill's means for a dense polycrystal at 0 K. They say how a perfect crystal gives at first, and nothing of when it yields or breaks. Our DFT code, VASP or ABINIT gives the forces and stresses, and our own scripts fit the constants to them. Outside our DFT code they also relax the atoms, and they correct VASP's stress for its cutoff.", "caveats": ["Our PAW files hold the 4f electrons of Nd in the core, as those of a trivalent ion, so its 4f moments and levels are left out unless a method treats that shell by name."]}, "notes": ["VASP strained the relaxed crystal, in AM05."], "structure": {"cell": {"a": 6.381, "b": 6.979, "c": 8.121, "beta": 125.8}, "sites": [["Nd", "4e", 0.1858, 0.1568, 0.2842], ["P", "4e", 0.3086, 0.6613, 0.197], ["O", "4e", 0.1154, 0.668, 0.6181], ["O", "4e", 0.1884, 0.5035, 0.2507], ["O", "4e", 0.3387, 0.6026, 0.0282], ["O", "4e", 0.4132, 0.2117, 0.1247]], "relaxed_in": "AM05", "starting_structure": "a measured one from the Crystallography Open Database"}, "values": {"bulk_modulus_in_GPa": 117, "shear_modulus_in_GPa": 58, "Young's_modulus_in_GPa": 149}, "notes_on_the_results": {"notes": ["Elastic constants in GPa (atoms relaxed under strains of about 1%, x along a and y in the plane of a and b): C₁₁ = 255, C₁₂ = 70.4, C₁₃ = 75.7, C₂₂ = 214, C₂₃ = 71.5, C₃₃ = 174, C₄₄ = 54.1, C₅₅ = 52.3, C₆₆ = 52.8, C₁₅ = −0.4, C₂₅ = −18.4, C₃₅ = −14.4, C₄₆ = −12.9.", "A polycrystal, by Hill's mean: bulk modulus 117 GPa, shear modulus 58.0 GPa, Young's modulus 149 GPa, Poisson's ratio 0.29."]}, "run_times": {"this_calculation": ["The learned potential PET-OMat, finite-difference Hessian to precondition DFT's relaxation, 9 runs (24 atoms): 13 to 18 s each on 4 vCPUs (AMD EPYC), summing to 2.3 min.", "VASP, AM05 relaxation in a fixed cell for the elastic constants, 9 runs (24 atoms, 72 k-points): from 1.7 min (2 steps) to 5.8 min (3 steps) on 32 vCPUs, summing to 37 min.", "Together these used 20 vCPU-hours."]}}